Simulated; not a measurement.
{"formula": "BaIrO5", "space_group": "P-1", "property": "electric field gradients and quadrupole couplings", "method": {"name": "r²SCAN", "program": "dft", "known_error": "These runs use the DFT code's usual PAW data, as the ground state did."}, "notes": ["The gradients are for atoms at rest. Vzz is the tensor's principal value of largest size. A coupling is the size of eQVzz/h, for the isotope's tabulated quadrupole moment Q (Stone, IAEA, INDC(NDS)-0833, 2021). A site's number counts its element's sites in the structure's order.", "Spin–orbit coupling is left out, which can move the gradients at and beside Ir. In our tests it moved some heavy elements' by next to nothing, and Bi's in Bi₂Se₃ by over half.", "The gradients are those of the magnetic state, whose order, uneven filling of the orbitals or slight distortion can give a site a gradient or an asymmetry that the structure's symmetry forbids. Where it makes a site's atoms differ, the largest is given. An NQR line leaves out the hyperfine field of that order, which would split it.", "The gradient at Ir depends on how its open d shell is filled, which spin–orbit coupling, left out here, can change. In our tests on four salts of Fe with nearly degenerate d orbitals, the splittings were mostly 1.6 to 3 times too large.", "The remaining notes are on the crystal's structure and ground state.", "The ground state's two gaps alone don't show whether spin–orbit coupling has inverted the bands.", "r²SCAN can choose the wrong magnetic order, or give one to a crystal that really has none."], "caution": "Some of these results are doubtful; see the notes after them.", "values": {"sites": {"Ba": {"Vzz_1e21_V_per_m2": 4.39, "asymmetry": 0.84, "isotope": "137Ba", "quadrupole_coupling_size_MHz": 25.1, "highest_NQR_line_MHz": 13.9}, "Ir": {"Vzz_1e21_V_per_m2": 6.71, "asymmetry": 0.53, "Vzz_axis": "at 76° to its shortest bond (to O)", "isotope": "191Ir", "quadrupole_coupling_size_MHz": 132, "highest_NQR_line_MHz": 69.2}, "O1": {"Vzz_1e21_V_per_m2": 5.89, "asymmetry": 0.57, "isotope": "17O", "quadrupole_coupling_size_MHz": 3.64, "highest_NQR_line_MHz": 1.03}, "O2": {"Vzz_1e21_V_per_m2": 4.03, "asymmetry": 0.74, "isotope": "17O", "quadrupole_coupling_size_MHz": 2.5, "highest_NQR_line_MHz": 0.689}, "O3": {"Vzz_1e21_V_per_m2": -7.88, "asymmetry": 0.62, "isotope": "17O", "quadrupole_coupling_size_MHz": 4.88, "highest_NQR_line_MHz": 1.38}, "O4": {"Vzz_1e21_V_per_m2": 6.18, "asymmetry": 0.8, "isotope": "17O", "quadrupole_coupling_size_MHz": 3.82, "highest_NQR_line_MHz": 1.04}, "O5": {"Vzz_1e21_V_per_m2": 4.32, "asymmetry": 0.67, "isotope": "17O", "quadrupole_coupling_size_MHz": 2.67, "highest_NQR_line_MHz": 0.747}}}, "structure": {"cell": {"a": 4.829, "b": 5.958, "c": 6.913, "alpha": 78.86, "beta": 83.51, "gamma": 89.91}, "sites": [["Ba", "2i", 0.1154, 0.2105, 0.1823], ["Ir", "2i", 0.4539, 0.6832, 0.3132], ["O", "2i", 0.1787, 0.7108, 0.1503], ["O", "2i", 0.2614, 0.8355, 0.4815], ["O", "2i", 0.2837, 0.396, 0.4865], ["O", "2i", 0.343, 0.0675, 0.8244], ["O", "2i", 0.3587, 0.5126, 0.8224]], "relaxed_in": "r²SCAN", "starting_structure": "a calculated one from the Alexandria database"}, "ground_state": {"method": "r²SCAN", "program": "dft", "energy_above_hull_meV_per_atom": 127, "magnetic_order": "antiferromagnetic"}, "notes_on_the_results": {"notes": ["By Löwdin's projections in the DFT code, Ir's d orbitals hold 6.38 electrons, and dxy + dx²−y² − (dxz + dyz)/2 − dz² is −0.14, with z along the axis of Vzz. These counts move charge from anions to cations, so they compare only between sites with like neighbours, and to about 0.03 electron. A positive imbalance makes Vzz more positive, but uneven p orbitals, which aren't counted, often outweigh it.", "The gradient at Ir is less sure than the known error says.", "Where the asymmetry is near 1, Vzz's sign and axis say little.", "The remaining notes are on the crystal's structure and ground state.", "In r²SCAN, a gap as narrow as this crystal's is often half the real one, or less."]}, "run_times": {"this_property": ["r²SCAN single point with electric field gradients (28 atoms, 120 k-points, spin-polarised): 1.8 min on 16 vCPUs (Intel Xeon).", "r²SCAN single point (28 atoms, 120 k-points, spin-polarised): 73 s on 16 vCPUs (AMD EPYC).", "Together these used 48 vCPU-minutes."]}}